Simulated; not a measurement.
{"kind": "the pinning of a ferroelectric domain wall by a point defect", "material": "ZrO₂", "phase": "the polar orthorhombic phase (Pca2₁), with its long axis a, its polar and spacer layers of oxygen stacked along b, and its polar axis c. Its non-polar parent is taken as the cubic fluorite", "condition": "on its own relaxed lattice", "wall": "180° wall on (100), with the tetragonal pattern kept and the polar layers in register", "domains": "B is A under the operation (−a,b,−c) about a cation's site of the cubic fluorite. The tetragonal pattern is the oxygen columns' alternating shift along a.", "route": "As the wall moves, each oxygen stays within its own tetrahedron of cations.", "defect": "Y in place of Zr, with a charge of −1", "site": "at (0, 0, 0) of the non-polar parent's cell", "method": "Plane-wave PAW DFT at 0 K, with no applied field and no zero-point energy, in our DFT code, whose builds are named with the runs below. The main method is r²SCAN+rVV10, on whose forces the structures were relaxed. The periodic cell has 192 sites and two walls, and is 42 Å long. Its vectors are held at the clean cell's, midway through a step. The defect repeats every 7.2 Å along the wall, one to 51 Å², and every energy is for that area. A uniform background balances its charge, with no correction. Its images make a charged sheet, whose field can attract a wall that is more polarisable than a domain. One wall was put at 6 places, 2.6 Å apart. At each, the defect began on its own site, wherever the switching had carried that, and its diffusion wasn't searched. Deep in a domain the defect lies 11.9 Å or more from either wall. Each time DFT relaxed it, the learned potential PET-MAD then relaxed 11 shaken copies, and DFT tried the lowest other forms that it found, and those from the wall's other places, if any. PET-MAD also relaxed up to 8 starts each time with one nearby oxygen moved by about 1 Å. DFT tried up to three low forms from those, and any like forms from the other places, short of a hop, which lowered none of the structures. A wall's stated distance leaves out any slide or lean of under a fifth of a step. At its lowest place, the host's moves and any empty site count from a clean cell whose wall lies only about there, which can shift them by 0.1 Å or more. A climbing elastic band joins each place to the next. It began on the clean wall's path, and on another too where PET-MAD found a lower one from other orders of the moving rows. The values in r²SCAN, PBEsol, LDA and HSE06 are single points on the main method's structures, stretched to each one's own lattice, which tend to agree better than separate relaxations would. Our DFT code's energies are on a shifted 2×2×1 k-mesh, at a cutoff of 540 eV (510 in HSE06). Its search for lower electronic states was on for each of those points, which were closed shells, without spin.", "numerical_checks": "For 55 cases in AlN, GaN and ZnO, a cell of 1.5 or 2 times the area, with longer columns, changed 54 bindings by 0.012 eV on average (7% of their mean size, and 0.15 eV at most, though some under 0.04 eV rose by half or more), and one by 0.22 eV, or 46% (GaN's N vacancy with a charge of +3, which took another form in the wider cell). But the barrier through the defect, less the clean wall's, fell in 46 of the 47 that have one, on average by about 100% of its mean size, and in nine enough to change its sign. For three defects in PbTiO₃, at 2.25 times the area, those two changes were 27% and 87%. For six at HfO₂'s Pbca wall, at twice the area, they were 7% and 104%, and for a charged vacancy the second changed sign. At another of HfO₂'s (010) walls three bindings fell by 8 to 38%, most for a charged vacancy that had held the wall partway through a step. So barriers, and such bindings, hold only for the cell that is named. Other walls of fluorites, and the niobates, hadn't been compared so. In 16 cases VASP's bindings on the same structures differed by 4% on average. Three times as many shaken copies changed none of 15 defects in AlN, HfO₂ and PbTiO₃ by over 1 meV, but shakes can miss a lower form altogether. Only fluorites can have had such starts, and the method says if they did. ", "series": ["The 180° wall on (100), with the tetragonal pattern kept and the polar layers in register, moving so that each oxygen stays within its own tetrahedron of cations, in ZrO₂, on its own relaxed lattice, with a defect at (0, 0, 0) of the non-polar parent's cell, in a supercell of 192 sites, changing the defect", "The 180° wall on (100), with the tetragonal pattern kept and the polar layers in register, moving so that each oxygen stays within its own tetrahedron of cations, with Y in place of a cation, with a charge of −1, at (0, 0, 0) of the non-polar parent's cell, in a supercell of 192 sites, changing the crystal"], "lab_check": "No measured wall energy, barrier or binding energy was found for HfO₂ or ZrO₂, so these values are unchecked. Of the first twelve 180° walls calculated in Hf₀.₅Zr₀.₅O₂, the main method's lowest is the one that is locally Pbca, which is the one that has been imaged (PMC8814215). That is a weak test, since earlier calculations agree. A preprint's line scans find more La at two of HfO₂'s walls than in the domains (arXiv:2603.15041), and our mark, set beforehand, was that La paired with a vacancy binds by over 0.05 eV at more than half of the walls. It does so at four of the six that were calculated, one of them by only 0.07 eV, and the other two give no binding, since the vacancy hops. That too is weak, as it tests only a sign, and our rule for telling a hop was settled after those runs.", "doubts": ["A free wall's step shifts one domain by 0.6 Å against the other. The fixed cell hinders that, which favours places midway through a step.", "Some of these results are doubtful; see the notes after them."], "frame": "The wall lies in the xy plane, with the domain A above it and B below, and a step moves it upwards, so that B grows. From the non-polar parent, A's cations are shifted against its anions towards +x, and B's towards −x, and at a 90° wall both towards +z as well. A row is a line of atoms along x.", "meanings": "The binding energy is how far the lowest of the wall's places lies below the defect deep in the domain that it prefers. It's about zero or negative for a defect that repels the wall. The highest climb is the largest rise from any place to a later one as the wall passes, where steps beyond those calculated are taken to have the clean barrier.", "binding_energy_eV": {"r²SCAN+rVV10": 0.062, "r²SCAN": 0.063, "PBEsol": 0.055, "LDA": 0.052, "HSE06": 0.063}, "energy_deep_in_B_less_that_deep_in_A_eV": {"r²SCAN+rVV10": 0.005, "r²SCAN": 0.005, "PBEsol": 0.004, "LDA": 0.003, "HSE06": 0.003}, "clean_wall's_barrier_eV": {"r²SCAN+rVV10": 0.171, "r²SCAN": 0.182, "PBEsol": 0.198, "LDA": 0.186, "HSE06": 0.21}, "barrier_of_the_step_through_the_defect_upwards_and_downwards_eV": {"r²SCAN+rVV10": [0.024, 0.023], "r²SCAN": [0.016, 0.018], "PBEsol": [0.037, 0.043], "LDA": [0.05, 0.052], "HSE06": [0.024, 0.029]}, "highest_climb_to_pass_the_defect_upwards_and_downwards_eV": {"r²SCAN+rVV10": [0.237, 0.232], "r²SCAN": [0.25, 0.245], "PBEsol": [0.257, 0.253], "LDA": [0.241, 0.238], "HSE06": [0.276, 0.273]}, "agreement": "The methods agree on the sign of the defect's binding energy to the wall, and span 17% of the largest value. The methods agree on the sign of the barrier of the step through the defect, as the mean of its two directions, less the clean wall's, and span 26% of the largest value. The methods agree on the sign of the highest climb to pass the defect, in the harder direction, less the clean wall's barrier, and span 19% of the largest value.", "as_the_wall_passes": {"states": ["defect deep in A", "wall 6.6 Å below the defect", "top of band 1", "wall 3.9 Å below the defect", "top of band 2", "wall 1.3 Å below the defect", "top of band 3", "wall 1.3 Å above the defect", "top of band 4", "wall 3.9 Å above the defect", "top of band 5", "wall 6.6 Å above the defect", "defect deep in B"], "energies_eV": {"r²SCAN+rVV10": [0.0, -0.01, 0.163, -0.06, 0.101, 0.01, 0.034, 0.011, 0.1, -0.062, 0.162, -0.008, 0.005], "r²SCAN": [0.0, -0.011, 0.173, -0.062, 0.117, 0.024, 0.04, 0.023, 0.116, -0.063, 0.172, -0.009, 0.005], "PBEsol": [0.0, -0.01, 0.193, -0.053, 0.142, 0.039, 0.076, 0.034, 0.141, -0.055, 0.193, -0.007, 0.004], "LDA": [0.0, -0.011, 0.181, -0.052, 0.121, 0.016, 0.066, 0.014, 0.12, -0.051, 0.18, -0.007, 0.003], "HSE06": [0.0, -0.013, 0.199, -0.061, 0.147, 0.044, 0.068, 0.039, 0.146, -0.063, 0.197, -0.011, 0.003]}}, "in_r²SCAN+rVV10": {"clean_wall_energy_mJ_per_m2": 215, "single_domain": {"lattice_Å": {"a": 5.271, "b": 5.06, "c": 5.083}, "change_of_polarisation_as_the_wall_passes_by_Berry_phases_µC_per_cm2": 107.4}, "deep_in_A": {"Y in place of Zr": {"distances_to_the_nearest_counter_ions_Å": [2.15, 2.22, 2.28, 2.28, 2.28, 2.33, 2.36, 3.17], "Bader_charge": 2.25}, "furthest_move_of_a_host_atom": "O, by 0.17 Å"}, "deep_in_B": {"Y in place of Zr": {"distances_to_the_nearest_counter_ions_Å": [2.15, 2.22, 2.28, 2.28, 2.29, 2.33, 2.35, 3.18], "Bader_charge": 2.25}, "furthest_move_of_a_host_atom": "O, by 0.17 Å"}, "at_the_lowest_of_the_wall's_places": {"Y in place of Zr": {"distances_to_the_nearest_counter_ions_Å": [2.17, 2.22, 2.26, 2.27, 2.31, 2.36, 2.37, 2.92], "Bader_charge": 2.25}, "furthest_move_of_a_host_atom": "O, by 0.17 Å"}}, "from_the_last_filled_level_to_the_first_empty_one_on_the_k-mesh_deep_in_A_deep_in_B_and_at_the_lowest_place_eV": {"about": "The charged sheet bends the bands across this cell, which can narrow these by 1 eV or more, and in a squat cell its images can widen them. So they're neither the crystal's gap nor a lone defect's level.", "r²SCAN+rVV10": [3.89, 3.86, 3.82], "HSE06": [4.97, 4.94, 4.9], "with_the_walls_and_no_defect": {"r²SCAN+rVV10": 4.37, "HSE06": 5.52}}, "structure_in_r²SCAN+rVV10": {"about": "The atoms within 3.9 Å of the defect at the lowest of the wall's places, in Å from it.", "atoms": ["Y 0.000 0.000 0.000", "O -0.923 -1.705 0.975", "O 1.293 1.134 1.400", "O 1.917 -0.991 -0.671", "O -0.811 -1.003 -1.871", "O -1.328 1.481 -1.168", "O 1.281 1.448 -1.357", "O -1.319 1.081 1.649", "O 1.575 -1.519 1.930", "Zr 2.533 0.062 -2.356", "O -3.288 -0.947 -0.614", "Zr 2.489 2.422 0.283", "Zr -2.576 0.069 -2.360", "Zr -2.554 2.404 0.261", "Zr -0.005 2.412 2.624", "O -0.789 3.403 0.848", "Zr -0.027 2.407 -2.678", "Zr 2.528 -2.656 0.261", "Zr -2.593 -2.639 0.283", "Zr -0.038 -2.695 2.589", "Zr -0.028 -2.642 -2.680", "Zr 2.461 0.031 2.908", "Zr -2.579 0.033 2.909"]}, "notes_on_the_results": {"doubts": ["The clean barrier in this cell is 16% below that of the same wall in its narrowest cell, for equal areas."]}, "run_times": ["r²SCAN+rVV10 relaxation of the unit cell in our DFT code, with starts or steps proposed by the learned potential PET-MAD, and its Berry phases (12 atoms): 42 s on 8 vCPUs (AMD EPYC).", "r²SCAN+rVV10 relaxations and elastic bands of a clean wall in our DFT code, with starts or steps proposed by the learned potential PET-MAD and a rough term for long-range fields (96 atoms): 1,447 s on 16 vCPUs (Intel Xeon).", "r²SCAN+rVV10 single points in our DFT code, with a search for lower electronic states, 3 runs (96 to 192 atoms): 951 to 1,876 s each on 16 vCPUs (AMD EPYC, Intel Xeon).", "r²SCAN+rVV10 relaxations and elastic bands of the clean wall in the defect's cell, in our DFT code, with starts or steps proposed by the learned potential PET-MAD (192 atoms): 2,774 s on 32 vCPUs (Intel Xeon).", "r²SCAN+rVV10 relaxations of the defect with the wall at one place, in our DFT code, with starts or steps proposed by the learned potential PET-MAD, 8 runs (192 atoms): 170 to 281 s each on 16 vCPUs (AMD EPYC, Intel Xeon).", "r²SCAN+rVV10 relaxations in our DFT code, where the defect's forms at the wall's places differed, from each other's: 10 s on 16 vCPUs (Intel Xeon).", "a search by the learned potential PET-MAD for forms of the defect with one anion moved far, and r²SCAN+rVV10 relaxations in our DFT code of any low ones, 8 runs: 75 to 199 s each on 16 vCPUs (AMD EPYC, Intel Xeon).", "r²SCAN+rVV10 elastic bands of one step of the wall, in our DFT code, with starts or steps proposed by the learned potential PET-MAD, 5 runs (192 atoms): 1,112 to 2,648 s each on 16 vCPUs (AMD EPYC, Intel Xeon).", "r²SCAN relaxation of the unit cell in our DFT code, with starts or steps proposed by the learned potential PET-MAD, and its Berry phases (12 atoms): 49 s on 8 vCPUs (AMD EPYC).", "r²SCAN single points in our DFT code, with a search for lower electronic states, 2 runs (192 atoms): 1,492 to 1,849 s each on 16 vCPUs (AMD EPYC, Intel Xeon).", "PBEsol relaxation of the unit cell in our DFT code, with starts or steps proposed by the learned potential PET-MAD, and its Berry phases (12 atoms): 51 s on 8 vCPUs (AMD EPYC).", "PBEsol single points in our DFT code, with a search for lower electronic states, 2 runs (192 atoms): 254 to 426 s each on 16 vCPUs (AMD EPYC, Intel Xeon).", "LDA relaxation of the unit cell in our DFT code, with starts or steps proposed by the learned potential PET-MAD, and its Berry phases (12 atoms): 42 s on 8 vCPUs (AMD EPYC).", "LDA single points in our DFT code, with a search for lower electronic states, 2 runs (192 atoms): 381 to 853 s each on 16 vCPUs (AMD EPYC, Intel Xeon).", "HSE06 relaxation of the unit cell in our DFT code, with starts or steps proposed by the learned potential PET-MAD (12 atoms): 51 s on 8 vCPUs (AMD EPYC).", "HSE06 single points in our DFT code, with a search for lower electronic states, 2 runs (192 atoms): 2,935 to 5,725 s each on 32 vCPUs (AMD EPYC)."]}